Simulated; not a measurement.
{"formula": "C4H10Co2Cs2O12P4", "space_group": "P2_1/c", "property": "effective masses", "method": {"name": "r²SCAN+rVV10 without spin–orbit coupling or phonons, as the bare bands' conductivity masses, averaged over each edge's carriers at 300 K", "program": "The DFT code and BoltzTraP2 26.3.1"}, "notes": ["A carrier's mass is the harmonic mean over directions.", "The distance to the next band is the least at one k-point, among the states within 0.1 eV of the edge.", "The moments are held in their order, which a real crystal may have lost at 300 K. Another order, even of nearly the same energy, can halve or double a heavy mass.", "Values are capped at 50 mₑ. A heavier mass is only rough, and the interpolation's noise can make it far too light.", "Coordinates of k are in the reciprocal axes of the conventional cell.", "The remaining notes are on the crystal's structure and ground state.", "Without a U, the gap in r²SCAN+rVV10 of a compound with moments on an open d shell can be several times too narrow.", "r²SCAN+rVV10 can choose the wrong magnetic order, or give one to a crystal that really has none."], "caution": "Some of these results are doubtful; see the notes after them.", "structure": {"cell": {"a": 8.115, "b": 9.591, "c": 10.765, "beta": 101.35}, "sites": [["Cs", "4e", 0.2425, 0.0718, 0.4154], ["Co", "4e", 0.2513, 0.7229, 0.1689], ["H", "4e", 0.0456, 0.5451, 0.6398], ["H", "4e", 0.1593, 0.0267, 0.9459], ["H", "4e", 0.2462, 0.1935, 0.717], ["H", "4e", 0.3852, 0.6216, 0.4424], ["H", "4e", 0.3962, 0.1143, 0.0512], ["C", "4e", 0.0315, 0.5124, 0.4386], ["C", "4e", 0.491, 0.5503, 0.4435], ["P", "4e", 0.0243, 0.6933, 0.3918], ["P", "4e", 0.4597, 0.0392, 0.7935], ["O", "4e", 0.0714, 0.7009, 0.2609], ["O", "4e", 0.1573, 0.2413, 0.1163], ["O", "4e", 0.1478, 0.7221, 0.9897], ["O", "4e", 0.3204, 0.1472, 0.8024], ["O", "4e", 0.3762, 0.6085, 0.7216], ["O", "4e", 0.4058, 0.5634, 0.1843]], "relaxed_in": "r²SCAN+rVV10", "starting_structure": "a measured one from the Crystallography Open Database"}, "values": {"electron_mass_mₑ": "over 50", "electron_masses_by_direction_mₑ": {"at 4° from the normal to the bc plane": "over 50", "across that direction": "over 50"}, "electron_density_of_states_mass_mₑ": 24, "effective_density_of_conduction_states_at_300_K_per_cm3": 3e+21, "conduction_bottom_at": "near k = (0.19, 0.32, −0.45)", "distance_to_the_next_conduction_band_of_its_spin_eV": 0.0, "hole_mass_mₑ": "over 50", "hole_masses_by_direction_mₑ": {"at 20° from c": "over 50", "along b": "over 50", "at 20° from the normal to the bc plane": "over 50"}, "hole_density_of_states_mass_mₑ": 20, "effective_density_of_valence_states_at_300_K_per_cm3": 2.3e+21, "valence_top_at": "zone-boundary point k = (0.5, 0, 0)", "distance_to_the_next_valence_band_of_its_spin_eV": 0.0}, "ground_state": {"method": "r²SCAN+rVV10", "program": "dft", "energy_above_hull_meV_per_atom": 50, "magnetic_order": "antiferromagnetic"}, "notes_on_the_results": {"notes": ["The conduction band comes within 0.02 eV of its bottom at the zone-boundary point k = (0.5, 0.5, −0.5) too.", "Electrons, whose edge lies at a point near k = (0.19, 0.32, −0.45): 350 mₑ at 4° from the normal to the bc plane and 120 across that direction, with a harmonic mean of 150. Their band comes within 0.02 eV of that edge at the zone-boundary point k = (0.5, 0.5, −0.5), where the gap counts as direct. Their density-of-states mass, with all bands and valleys, is 24.4 mₑ. At the edge's own wavevector, the next band of its spin lies 0.03 eV higher. Among the states within 0.1 eV of the edge, that vertical distance falls to zero.", "The valence band comes within 0.02 eV of its top at the zone-boundary point k = (0.5, 0.5, −0.5) too.", "Holes, whose edge lies at the zone-boundary point k = (0.5, 0, 0): 93 mₑ at 20° from c, 160 along b and 300 at 20° from the normal to the bc plane, with a harmonic mean of 150. Their band comes within 0.02 eV of that edge at the zone-boundary point k = (0.5, 0.5, −0.5), where the gap counts as direct. Their density-of-states mass, with all bands and valleys, is 20.1 mₑ. At the edge's own wavevector, the next band of its spin lies 0.04 eV lower. Among the states within 0.1 eV of the edge, that vertical distance falls to zero.", "HSE06 puts the conduction bottom near k = (0.3, 0.33, −0.45), so the electrons' masses may differ from these.", "The gap of these bands, 2.49 eV, is well under HSE06's, 5.32, but HSE06 can overstate the gaps of such compounds, so either may be the nearer.", "The interpolation failed our checks on a uniform k-mesh of 60 points, so these masses are from one of 200, with any finer points near the band edges.", "A check of the slopes at some points suggests that the interpolation makes the electrons about 12% too heavy."], "on_the_method": {"known_error": "We have no test on magnets or on bands as narrow as its electrons' and holes', whose masses depend strongly on the functional, and whose real carriers often hop as small polarons."}}, "run_times": {"this_property": ["r²SCAN+rVV10 single point with band energies, 10 runs (68 atoms, 54 k-points, spin-polarised): from 49 s (bands at 1 k-point) to 5.4 min (bands at 320 k-points) on 16 vCPUs (AMD EPYC), summing to 29 min.", "BoltzTraP2, band interpolation and Boltzmann transport, 2 runs (68 atoms, 20 bands): 4 s (31 irreducible k-points) and 4 s (162 irreducible k-points) on 4 vCPUs (AMD EPYC).", "Together these used 7.8 vCPU-hours."]}}